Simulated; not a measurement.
{"formula": "CsPbI3", "space_group": "Pnma", "property": "effective masses", "method": {"name": "r²SCAN+rVV10 without spin–orbit coupling or phonons, as the bare bands' conductivity masses, averaged over each edge's carriers at 300 K", "program": "The DFT code and BoltzTraP2 26.3.1", "known_error": "Without spin–orbit coupling, masses in compounds of Tl, Pb, Bi, Po or At can be far off, and in our tests on two lead chalcogenides were about four times the measured ones or more."}, "notes": ["A carrier's mass is the harmonic mean over directions.", "The distance to the next band is the least at one k-point, among the states within 0.1 eV of the edge.", "Spin–orbit coupling on its heavy atoms can change the masses markedly.", "Coordinates of k are in the reciprocal axes of the conventional cell.", "The remaining notes are on the crystal's structure and ground state.", "Without spin–orbit coupling, the gap in r²SCAN+rVV10 of a halide of Tl or Pb is typically about 10% too narrow.", "With spin–orbit coupling a gap in r²SCAN+rVV10 is usually too narrow, so it needn't be nearer the real one than the gap without."], "caution": "The crystal's structure or ground state is in some doubt; see the notes after the results.", "values": {"electron_mass_mₑ": 0.58, "electron_masses_by_direction_mₑ": {"along b": 0.24, "along a": 1.1, "along c": 37}, "electron_density_of_states_mass_mₑ": 1.7, "effective_density_of_conduction_states_at_300_K_per_cm3": 5.5e+19, "conduction_bottom_at": "zone-boundary point k = (0.5, 0, 0.5)", "distance_to_the_next_conduction_band_eV": 0.0, "hole_mass_mₑ": 1.5, "hole_masses_by_direction_mₑ": {"along c": 1.2, "along b": 1.6, "along a": 1.7}, "hole_density_of_states_mass_mₑ": 2.4, "effective_density_of_valence_states_at_300_K_per_cm3": 9.3e+19, "valence_top_at": "near k = (0, 0.17, 0)", "distance_to_the_next_valence_band_eV": 0.0}, "structure": {"cell": {"a": 10.448, "b": 4.789, "c": 17.746}, "sites": [["Cs", "4c", 0.0836, 0.25, 0.1715], ["Pb", "4c", 0.3396, 0.25, 0.9391], ["I", "4c", 0.1999, 0.25, 0.7862], ["I", "4c", 0.3385, 0.25, 0.5022], ["I", "4c", 0.4669, 0.25, 0.1142]], "relaxed_in": "r²SCAN+rVV10", "starting_structure": "a measured one from the Crystallography Open Database"}, "ground_state": {"method": "r²SCAN+rVV10", "program": "dft", "energy_above_hull_meV_per_atom": 0, "magnetic_order": "none"}, "notes_on_the_results": {"notes": ["Two bands meet at the conduction bottom, to within 5 meV.", "The remaining notes are on the crystal's structure and ground state.", "Another structure of this formula, a measured one (COD 4127359) in space group Pnma too but with its atoms arranged differently, lies 26 meV per atom above the crystal.", "The ground state's band edges weren't searched for again with spin–orbit coupling, so its gap with that may be too wide."]}, "run_times": {"this_property": ["r²SCAN+rVV10 single point with band energies, 6 runs (20 atoms, 12 k-points): from 17 s (bands at 22 k-points) to 2.0 min (bands at 320 k-points) on 16 vCPUs (AMD EPYC), summing to 7.7 min.", "r²SCAN+rVV10 single point with band energies (20 atoms, 12 k-points, bands at 2 k-points): 26 s on 4 vCPUs (AMD EPYC).", "BoltzTraP2, band interpolation and Boltzmann transport (20 atoms, 8 bands, 617 irreducible k-points): 11 s on 4 vCPUs (AMD EPYC).", "Together these used 2.1 vCPU-hours."]}}